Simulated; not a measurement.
{"formula": "Sc4C2S", "space_group": "Cmcm", "property": "Bader charges", "method": {"name": "r²SCAN, with Bader's analysis of the density", "program": "our DFT code", "known_error": "In our tests on over 100 crystals, our DFT code's and VASP's mean charges of an element differed by 0.01 e in the median, and by about 0.3 e at most, in perchlorates, where our DFT code's match a calculation with all the electrons."}, "notes": ["Sites are numbered by element in the order of the structure's list, and are given only where an element's atoms differ by 0.05 e or more.", "A Bader charge is not an oxidation state: in a salt it's usually smaller, and in an alloy it also counts how the atoms share the space.", "Our own script averages the atoms' charges, and gives any maximum of the density on a bond between two like atoms of a non-metal or metalloid to those atoms.", "Electrons between the atoms, as in an electride, count as an atom's unless the density has a maximum there."], "caution": "The crystal's structure or ground state is in some doubt; see the notes after the results.", "values": {"mean_charges_e": {"Sc": 1.57, "C": -2.29, "S": -1.6}, "charges_of_unlike_sites_e": {"Sc1": 1.72, "Sc2": 1.5, "Sc3": 1.53}, "mean_basin_volumes_Å3": {"Sc": 11.2, "C": 18.7, "S": 25.6}, "electrons_outside_the_atoms_per_formula_unit": 0.1}, "structure": {"cell": {"a": 3.409, "b": 11.19, "c": 11.389}, "sites": [["Sc", "4a", 0, 0, 0], ["Sc", "4c", 0, 0.4351, 0.25], ["Sc", "8f", 0, 0.2602, 0.608], ["C", "8f", 0, 0.366, 0.0623], ["S", "4c", 0, 0.1089, 0.25]], "relaxed_in": "r²SCAN", "starting_structure": "a calculated one from the Alexandria database"}, "ground_state": {"method": "r²SCAN", "program": "our DFT code", "energy_above_hull_meV_per_atom": 52, "magnetic_order": "antiferromagnetic"}, "notes_on_the_results": {"notes": ["The density has maxima away from the nuclei, whose 0.10 electrons per formula unit belong to no atom.", "The remaining notes are on the crystal's structure and ground state.", "Only some starts reach its moments, and DFT often gives such a metal moments that the real one lacks, so this one's may not be real."]}, "run_times": {"this_property": ["Our DFT code, r²SCAN single point with Bader charges (28 atoms, 240 k-points, spin-polarised): 1.9 min on 16 vCPUs (AMD EPYC)."]}}